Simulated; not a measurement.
{"formula": "SrTiSiO5", "space_group": "C2/c", "property": "point defect", "of": {"defect": "Co on Ti's site"}, "method": {"name": "r²SCAN supercell at one k-point, searched from several starting structures in PBEsol, corrected for its size, and set against HSE06's band edges", "program": "VASP 6.6.1, with our DFT code for the band edges and the permittivity, and pydefect 0.10.1 for the correction", "known_error": "Twenty-nine levels of Ti to Cu, nearly all in tetrahedral semiconductors, were 0.2 eV from measured ones on average, but both in gaps of over 3.5 eV were 0.8 too high; formation energies were 0.5 eV off for Schottky and Frenkel pairs, nearly all in halides, and a like calculation of neutral oxygen vacancies was 0.8 eV off."}, "notes": ["Charges from +3 to −3 were calculated, in a supercell of 80 atoms whose images lie 10.0 Å apart. There, at one mean-value k-point, away from Γ, VASP relaxed 34 defect structures with PBEsol, and then, with r²SCAN, the best at each charge that the defect held. A relaxation stops, often at its first step in the second functional, once it is predicted to gain under 4 meV more in the first or 8 meV in the second, and that gain is counted. One that runs out of steps may have up to 50 meV left. The size correction (after Kumagai and Oba) uses a static permittivity of 15 to over 200 by axis.", "The remaining notes are on the crystal's structure and ground state.", "In a wide-gap oxide of Ti, V, Nb, Ta, Mo or W, the gap in r²SCAN is typically 0 to 15% below the measured edge of absorption, by our tests."], "caution": "Some of these results are doubtful; see the notes after them.", "structure": {"cell": {"a": 6.701, "b": 8.917, "c": 7.115, "beta": 113.64}, "sites": [["Sr", "4e", 0, 0.3314, 0.25], ["Ti", "4a", 0, 0, 0], ["Si", "4e", 0, 0.6858, 0.25], ["O", "4e", 0, 0.0611, 0.25], ["O", "8f", 0.0929, 0.2091, 0.6133], ["O", "8f", 0.1892, 0.4262, 0.9047]], "relaxed_in": "r²SCAN", "starting_structure": "a calculated one from the Alexandria database"}, "values": {"stable_charges": null, "transition_levels": null, "formation_energy_with_fermi_level_at_valence_band_top_eV": null, "formation_energy_with_fermi_level_in_mid_gap_eV": null}, "ground_state": {"method": "r²SCAN", "program": "our DFT code", "energy_above_hull_meV_per_atom": 4, "magnetic_order": "none"}, "notes_on_the_results": {"notes": ["The band edges are HSE06's, by our DFT code, 4.5 eV apart. Aligned by the mean electrostatic potential, HSE06's valence-band top lies 0.75 eV below r²SCAN's, and its conduction-band bottom 0.45 eV above r²SCAN's, whose gap is 3.31 eV with the supercell's settings. Unless it is said below, a deep level stays put while those edges move, so its depth changes by that edge's shift.", "The defect's levels aren't settled, since at a charge of −3 a run didn't finish or didn't settle.", "The study goes on without counting those runs of the defect, so none of the numbers below is settled. As the Fermi level rises through the gap, the defect's charge goes from +3 to +1, then 0, then −1, then −2. (+3/+1) lies 0.80 eV above the valence-band top and 3.72 eV below the conduction-band bottom. It takes more than one electron at once (negative U), and there the charge +2 lies 0.14 eV higher. (+1/0) lies 1.32 eV above the valence-band top and 3.20 eV below the conduction-band bottom. (0/−1) lies 2.05 eV above the valence-band top and 2.47 eV below the conduction-band bottom. (−1/−2) lies 3.03 eV above the valence-band top and 1.49 eV below the conduction-band bottom.", "At a charge of −1, with four unpaired electrons and 79% of the atoms' spin on one Co, it has 6 O at 1.81 to 2.16 Å, where Ti had 6 O at 1.86 to 2.03 Å. At a charge of −2, with three unpaired electrons and 90% of the atoms' spin on one Co, it has 6 O at 1.90 to 2.19 Å, where Ti had 6 O at 1.86 to 2.03 Å. At a charge of 0, with three unpaired electrons and 77% of the atoms' spin on one Co, it has 6 O at 1.72 to 2.14 Å, where Ti had 6 O at 1.86 to 2.03 Å. At a charge of +1, with two unpaired electrons and 54% of the atoms' spin on one Co, it has 6 O at 1.71 to 2.01 Å, where Ti had 6 O at 1.86 to 2.03 Å. At a charge of +3, with four unpaired electrons and 75% of the atoms' spin on one Co and three O, it has 6 O at 1.69 to 2.01 Å, where Ti had 6 O at 1.86 to 2.03 Å.", "Formation energy, not settled: 1.13 eV with the Fermi level in mid-gap (−1.59 eV at the valence-band top and −2.62 eV at the conduction-band bottom), under the conditions of growth that favour the defect most, with chemical potentials, counted from the elements at 0 K, of −1.72 eV for Co and −7.92 eV for Ti, in equilibrium with O₂ gas at 1000 K and 1 bar, solid SrSiO₃ from the Materials Project, solid Sr₄Ti₅Si₄O₂₂ from the Materials Project and solid Co₃O₄ from the Materials Project. Where the energy is below zero, the defect would form until it had moved the Fermi level. These energies put the crystal 4 meV per atom above its competing phases of other formulas, which is within the functional's error, so it is taken as level with them, which narrows the chemical potentials' range or fixes them.", "At a charge of 0 the defect can capture an electron from the conduction-band bottom, which frees 2.47 eV. Its luminescence isn't settled, since its levels aren't, so these numbers are only for information. The atoms then move, by 1.3 amu^½ Å in mass-weighted distance, and give 1.15 eV to phonons, so the emission peaks at 1.32 eV. Of that relaxation, 0.42 eV is the correction for the cell's size, mostly for the ions' polarisation beyond it. The motion and its forces are only those within the cell. By the forces that set off that motion, the phonons' mean energy is 90 meV, and so the Huang–Rhys factor is 13. That makes the band 0.76 eV wide at half its height in the cold, and 0.78 eV at 300 K. The two states' parabolas cross 0.38 eV up, which is the classical barrier to capture without light. Any error in HSE06's gap passes into these energies.", "At a charge of −3 at least one starting structure didn't settle, or rearranged the whole cell, and is left out. Where Co has a partly filled d or f shell, its levels are less sure, since r²SCAN misplaces such a shell. The spin isn't settled, since with no unpaired electrons the charge of −1 lies only about 0.09 eV higher than with four.", "No charge more positive than +3 was calculated, though it may reach one, so a level may be missing, and the formation energy too high. Only the nearest neighbours are listed, so longer bonds may be left out."]}, "run_times": {"this_property": ["Our DFT code, r²SCAN single point (16 atoms, 48 k-points): 9 s on 4 vCPUs (AMD EPYC).", "Our DFT code, HSE06 single point with band energies (16 atoms, 30 k-points, bands at 5 k-points): 71 s on 16 vCPUs (AMD EPYC).", "Our DFT code, r²SCAN single point with band energies (16 atoms, 120 k-points, bands at 4 k-points): 14 s on 4 vCPUs (AMD EPYC).", "Our DFT code, r²SCAN DFPT Γ-point phonons, permittivity and Born charges with their ground state (16 atoms, 48 k-points, further k-points of its own for the field's response): 31 s on 16 vCPUs (AMD EPYC).", "Our DFT code, r²SCAN DFPT Γ-point phonons with their ground state (16 atoms, 192 k-points): 63 s on 16 vCPUs (AMD EPYC).", "pydefect, finite-size charge corrections, 44 runs: 2 to 5 s each on 4 vCPUs, summing to 2.5 min.", "Its runs, timed or not, include those on the perfect crystal, and any on an element, but not those behind its hull of competing phases."]}}